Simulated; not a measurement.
{"formula": "Sc8RuCu2", "space_group": "C2/m", "property": "electric field gradients and quadrupole couplings", "method": {"name": "r²SCAN", "program": "dft", "known_error": "In our tests on 74 crystals, 83 quadrupole couplings of various elements lay typically 10% from the measured ones, and within 25% four times in five, though small ones can be far off."}, "notes": ["The gradients are for atoms at rest. Vzz is the tensor's principal value of largest size. A coupling is the size of eQVzz/h, for the isotope's tabulated quadrupole moment Q (Stone, IAEA, INDC(NDS)-0833, 2021). A site's number counts its element's sites in the structure's order."], "caution": "Some of these results are doubtful; see the notes after them.", "structure": {"cell": {"a": 15.824, "b": 4.756, "c": 6.267, "beta": 109.43}, "sites": [["Sc", "4i", 0.0955, 0, 0.4428], ["Sc", "4i", 0.1684, 0, 0.9721], ["Sc", "4i", 0.3068, 0, 0.6963], ["Sc", "4i", 0.4695, 0, 0.2056], ["Ru", "2a", 0, 0, 0], ["Cu", "4i", 0.3187, 0, 0.2975]], "relaxed_in": "r²SCAN", "starting_structure": "a calculated one from the Open Quantum Materials Database"}, "values": {"sites": {"Sc1": {"Vzz_1e21_V_per_m2": -2.43, "asymmetry": 0.86, "isotope": "45Sc", "quadrupole_coupling_size_MHz": 12.9, "highest_NQR_line_MHz": 2.55}, "Sc2": {"Vzz_1e21_V_per_m2": -2.92, "asymmetry": 0.2, "isotope": "45Sc", "quadrupole_coupling_size_MHz": 15.5, "highest_NQR_line_MHz": 3.32}, "Sc3": {"Vzz_1e21_V_per_m2": 0.93, "asymmetry": 0.68, "isotope": "45Sc", "quadrupole_coupling_size_MHz": 4.97, "highest_NQR_line_MHz": 1.01}, "Sc4": {"Vzz_1e21_V_per_m2": 1.64, "asymmetry": 0.01, "isotope": "45Sc", "quadrupole_coupling_size_MHz": 8.74, "highest_NQR_line_MHz": 1.87}, "Ru": {"Vzz_1e21_V_per_m2": 6.83, "asymmetry": 0.69, "isotope": "101Ru", "quadrupole_coupling_size_MHz": 76.0, "highest_NQR_line_MHz": 21.2}, "Cu": {"Vzz_1e21_V_per_m2": -3.82, "asymmetry": 0.32, "Vzz_axis": "along b", "isotope": "63Cu", "quadrupole_coupling_size_MHz": 20.3, "highest_NQR_line_MHz": 10.3}}}, "ground_state": {"method": "r²SCAN", "program": "dft", "energy_above_hull_meV_per_atom": 0, "magnetic_order": "none"}, "notes_on_the_results": {"notes": ["By Löwdin's projections, Cu's d orbitals hold 9.64 electrons, and dxy + dx²−y² − (dxz + dyz)/2 − dz² is +0.01, with z along the axis of Vzz. These counts move charge from anions to cations, so they compare only between sites with like neighbours, and to about 0.03 electron. A positive imbalance makes Vzz more positive, but uneven p orbitals, which aren't counted, often outweigh it.", "At Sc1, Sc2, Sc3, Sc4 and Ru, a coarser mesh of k-points may change the gradient by up to a quarter, or by 0.04 × 10²¹ V/m² where it is small.", "Where the asymmetry is near 1, Vzz's sign and axis say little."]}, "run_times": {"this_property": ["r²SCAN single point with electric field gradients, 2 runs (11 atoms): 15 s (432 k-points) and 30 s (960 k-points) on 16 vCPUs (AMD EPYC).", "r²SCAN single point (11 atoms, 432 k-points): 21 s on 16 vCPUs (AMD EPYC).", "Together these used 18 vCPU-minutes."]}}